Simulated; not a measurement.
{"formula": "Tl3NbBr2F6", "space_group": "P-3m1", "property": "relaxed structure and formation energy", "method": {"name": "r²SCAN", "program": "our DFT code", "known_error": "On oxides and halides in our tests, it missed measured formation enthalpies by 0.07 eV per atom and volumes by 1% on average. Its competing phases and elements may have used any of our builds. Put on one zero, their energies agreed within 0.13 meV per atom in nine of ten, but about one magnetic run in fifty ended in another state."}, "notes": ["The values with spin–orbit coupling rest on a further run, with no atom moved. All the others leave it out. In our tests on six compounds, our DFT code and VASP differed by 0.01 eV per atom on average in the coupling's effect on the formation energy.", "The hull is built from a list of measured and predicted phases of these elements, in the same method. Most of those were relaxed by a learned potential and then loosely by DFT, which in a few left the potential's cell as it was.", "In our tests the cohesive energies of 22 transition metals missed by 0.4 eV per atom on average, and a compound carries its elements' errors in proportion.", "Without spin–orbit coupling, which lowers free atoms of Tl, Pb, Bi and Po, the cohesive energy is too high.", "Our list of phases has no other structure of this formula, so none was compared.", "The gap of a halide in r²SCAN is typically 25 to 35% too narrow, by our tests.", "With spin–orbit coupling a gap in r²SCAN is usually too narrow, so it needn't be nearer the real one than the gap without."], "structure": {"cell": {"a": 8.237, "c": 4.637}, "sites": [["Tl", "3e", 0.5, 0, 0], ["Nb", "1b", 0, 0, 0.5], ["Br", "2d", "1/3", "2/3", 0.4886], ["F", "6i", 0.1096, 0.8904, 0.736]], "relaxed_in": "r²SCAN", "before_relaxation": {"source": "a calculated one from the Alexandria database", "space_group": "C2/m", "cell": {"a": 16.546, "b": 7.981, "c": 5.037, "beta": 93.28}, "sites": [["Tl", "2a", 0, 0, 0], ["Tl", "4f", 0.25, 0.25, 0.5], ["Nb", "2d", 0, 0.5, 0.5], ["Br", "4i", 0.1951, 0, 0.9969], ["F", "4i", 0.3922, 0, 0.6371], ["F", "8j", 0.0358, 0.3248, 0.7463]]}}, "values": {"formation_energy_eV_per_atom": -2.371, "energy_above_hull_meV_per_atom": 21, "cohesive_energy_eV_per_atom": 4.09, "band_gap_eV": 2.27, "gap_is_direct": false, "least_direct_gap_eV": 2.28, "density_g_per_cm3": 5.97, "volume_Å3_per_atom": 22.7, "magnetic_order": "none", "formation_energy_with_spin_orbit_eV_per_atom": -2.326, "band_gap_with_spin_orbit_eV": 2.05, "least_direct_gap_with_spin_orbit_eV": 2.22, "dimensions_of_bonding": 3, "is_polar": false, "nearest_neighbours_Å": {"Nb–F": 1.91, "Tl–F": 3.12, "Tl–Br": 3.28}, "neighbours": {"Tl": "4 F at 3.12 Å and 4 Br (2 at 3.28 and 2 at 3.36 Å)", "Nb": "6 F at 1.91 Å [NbF₆ octahedron]", "Br": "6 Tl (3 at 3.28 and 3 at 3.36 Å)", "F": "1 Nb at 1.91 Å and 2 Tl at 3.12 Å"}, "lowest_mixture_of_other_formulas": [{"formula": "TlNbF6", "space_group": "R-3", "share_of_atoms": 0.667, "formation_energy_eV_per_atom": -3.1, "structure_is_from": "our own calculations"}, {"formula": "TlBr", "space_group": "Cmcm", "share_of_atoms": 0.333, "formation_energy_eV_per_atom": -0.975, "structure_is_from": "the Materials Project"}], "energy_above_that_mixture_meV_per_atom": 21}, "notes_on_the_results": {"notes": ["DFT reaches this structure both by itself and after a learned potential has taken the relaxation's first steps. No distortion of lower symmetry was looked for, except any that an order of spins or orbitals brings, so the crystal may be unstable against one.", "The crystal's relaxation began in space group C2/m with 12 atoms in the primitive cell, and ended within 0.03 Å of the higher symmetry of space group P-3m1.", "Through its 4 Br and 4 F, Tl shares faces with 4 Tl, edges with 2 Tl, and corners with 8 Tl and 4 Nb. Through its 6 F, Nb shares corners with 12 Tl.", "The formation energy is relative to hcp Tl, bcc Nb, solid Br₂ and F₂ molecules.", "No moments survive from a start with parallel spins.", "The band gap is indirect, from A to Γ. The least direct gap lies at A."]}, "run_times": {"relaxation_and_ground_state": ["The learned potential PET-MAD, first guess at the structure, which DFT may not use (12 atoms): 16 s on 4 vCPUs (Intel Xeon).", "Our DFT code, r²SCAN single point, 3 runs (12 atoms): from 8 s (24 k-points) to 22 s (36 k-points, spin-polarised) on 4 vCPUs (Intel Xeon), summing to 50 s.", "Our DFT code, r²SCAN relaxation, 5 runs (12 atoms): from 10 s (24 k-points, 2 steps) to 45 s (24 k-points, 15 steps) on 4 vCPUs (Intel Xeon), summing to 1.9 min.", "Our DFT code, r²SCAN relaxation (12 atoms, 144 k-points, 2 steps): 13 s on 16 vCPUs (Intel Xeon).", "Our DFT code, r²SCAN single point with band energies (12 atoms, 36 k-points, bands at 85 k-points): 27 s on 16 vCPUs (Intel Xeon).", "Our DFT code, r²SCAN single point with band energies (12 atoms, 36 k-points, bands at 15 k-points): 12 s on 4 vCPUs (Intel Xeon).", "Our DFT code, r²SCAN+SOC single point with band energies, 2 runs (12 atoms, 24 k-points): 9 s (with a search for the band edges over many further k-points) and 10 s (bands at 8 k-points) on 16 vCPUs.", "Together these used 28 vCPU-minutes."]}}